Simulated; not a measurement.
{"formula": "MoTeSe", "space_group": "R3m", "property": "band gap", "method": {"name": "HSE06, without phonons or spin–orbit coupling, but for the values that name the coupling", "program": "dft", "known_error": "In our tests on 150 semiconductors to which it gave 1 to 4 eV, HSE06 missed the measured gap by 0.3 eV on average, and was up to about 1 eV too narrow in ionic ones."}, "notes": ["HSE06's band edges were sought on its k-mesh, at points where the ground state's bands lie at or near their edges, and where its own levels pointed to a narrower gap. So a place that symmetry doesn't fix is usually taken from those bands, and is only rough.", "The change that spin–orbit coupling makes to the gap is from HSE06 made self-consistent with it.", "Coordinates of k are in the reciprocal axes of the conventional cell."], "structure": {"cell": {"a": 3.426, "c": 20.419}, "sites": [["Mo", "3a", 0, 0, 0], ["Te", "3a", 0, 0, 0.2426], ["Se", "3a", 0, 0, 0.4117]], "relaxed_in": "r²SCAN+rVV10", "starting_structure": "a calculated one from the Open Quantum Materials Database"}, "values": {"band_gap_eV": 1.17, "gap_type": "indirect", "valence_top_at": "zone-boundary point k = (0, 0, 1.5)", "conduction_bottom_at": "near k = (0.2, 0.2, 0)", "least_direct_gap_eV": 1.68, "least_direct_gap_at": "near k = (0.33, 0.33, 0)", "band_gap_with_spin_orbit_eV": 1.13, "least_direct_gap_with_spin_orbit_eV": 1.49}, "ground_state": {"method": "r²SCAN+rVV10", "program": "dft", "energy_above_hull_meV_per_atom": 27, "band_gap_eV": 0.82, "band_gap_with_spin_orbit_eV": 0.8, "magnetic_order": "none"}, "run_times": {"this_property": ["HSE06 single point with band energies, 2 runs (3 atoms): 10 s (50 k-points, bands at 1 k-point) and 23 s (256 k-points, bands at 4 k-points) on 16 vCPUs (AMD EPYC).", "HSE06 single point (3 atoms, 256 k-points): 17 s on 16 vCPUs (AMD EPYC).", "HSE06+SOC single point with band energies (3 atoms, 50 k-points, bands at 1 k-point): 40 s on 16 vCPUs (AMD EPYC).", "Together these used 24 vCPU-minutes."]}}